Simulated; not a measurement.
{"formula": "Sn3O2F2", "space_group": "Pnma", "property": "relaxed structure and formation energy", "method": {"name": "r²SCAN+rVV10", "program": "our DFT code", "known_error": "On crystals of molecules or chains in our tests, it missed measured formation enthalpies by 0.07 eV per atom and volumes by 3% on average. Its competing phases and elements may have used any of our builds. Put on one zero, their energies agreed within 0.13 meV per atom in nine of ten, but about one magnetic run in fifty ended in another state."}, "notes": ["The values with spin–orbit coupling rest on a further run, with no atom moved. All the others leave it out. In our tests on six compounds, our DFT code and VASP differed by 0.01 eV per atom on average in the coupling's effect on the formation energy.", "The hull is built from a list of measured and predicted phases of these elements, in the same method. Most of those were relaxed by a learned potential and then loosely by DFT, which in a few left the potential's cell as it was.", "A label such as Sn1 counts that element's sites, in the structure's order.", "The formation energy is relative to grey Sn, O₂ molecules and F₂ molecules.", "The gap in r²SCAN+rVV10 is typically 20 to 30% too narrow, by our tests."], "values": {"formation_energy_eV_per_atom": -1.776, "energy_above_hull_meV_per_atom": 110, "cohesive_energy_eV_per_atom": 4.33, "band_gap_eV": 2.35, "gap_is_direct": false, "least_direct_gap_eV": 2.48, "density_g_per_cm3": 5.06, "volume_Å3_per_atom": 19.96, "magnetic_order": "none", "formation_energy_with_spin_orbit_eV_per_atom": -1.764, "band_gap_with_spin_orbit_eV": 2.34, "least_direct_gap_with_spin_orbit_eV": 2.46, "dimensions_of_bonding": 1, "is_polar": false, "nearest_neighbours_Å": {"Sn–F": 2.03, "Sn–O": 2.15}, "neighbours": {"Sn1": "4 O (2 at 2.24 and 2 at 2.29 Å) [SnO₄, all to one side, with angles of 73, 74, 75 and 117°]", "Sn2": "1 F at 2.09 Å and 2 O at 2.15 Å [SnFO₂ trigonal pyramid]", "Sn3": "1 F at 2.03 Å and 2 O at 2.15 Å [SnFO₂ trigonal pyramid]", "O": "4 Sn (2 at 2.15, 1 at 2.24 and 1 at 2.29 Å)", "F1": "1 Sn at 2.03 Å", "F2": "1 Sn at 2.09 Å"}, "shortest_distances_of_other_pairs_Å": {"Sn–Sn": 3.41}, "lowest_mixture_of_other_formulas": [{"formula": "SnF2", "space_group": "Pbcn", "share_of_atoms": 0.429, "formation_energy_eV_per_atom": -2.446, "structure_is_from": "our own calculations"}, {"formula": "SnO2", "space_group": "P4_2/mnm", "share_of_atoms": 0.429, "formation_energy_eV_per_atom": -1.953, "structure_is_from": "the Materials Project"}, {"formula": "Sn", "share_of_atoms": 0.143}], "energy_above_that_mixture_meV_per_atom": 110}, "structure": {"cell": {"a": 15.859, "b": 5.469, "c": 6.443}, "sites": [["Sn", "4c", 0.0272, 0.25, 0.1712], ["Sn", "4c", 0.1063, 0.25, 0.6788], ["Sn", "4c", 0.3262, 0.25, 0.5497], ["O", "8d", 0.0812, 0.5, 0.9292], ["F", "4c", 0.276, 0.25, 0.2597], ["F", "4c", 0.4749, 0.25, 0.831]], "relaxed_in": "r²SCAN+rVV10", "before_relaxation": {"source": "a calculated one from the Alexandria database", "space_group": "Pnma", "cell": {"a": 15.964, "b": 5.593, "c": 6.818}, "sites": [["Sn", "4c", 0.0336, 0.25, 0.1598], ["Sn", "4c", 0.1003, 0.25, 0.6711], ["Sn", "4c", 0.3236, 0.25, 0.5122], ["O", "8d", 0.0793, 0.5004, 0.9133], ["F", "4c", 0.2734, 0.25, 0.2335], ["F", "4c", 0.4691, 0.25, 0.8502]]}}, "notes_on_the_results": {"notes": ["DFT reaches this structure both by itself and after a learned potential has taken the relaxation's first steps. No distortion of lower symmetry was looked for, except any that an order of spins or orbitals brings, so the crystal may be unstable against one.", "Through its 4 O, Sn1 shares edges with 4 Sn, and corners with 4 Sn (Sn–O–Sn 108 to 113°). Through their 2 O and 1 F, Sn2 and Sn3 each share an edge with 1 Sn, and corners with 4 Sn (Sn–O–Sn 108 to 123°).", "The strongest bonds, judged by their lengths, form chains, and the shortest contact between those is Sn–F at 3.31 Å.", "Another structure of this formula, one from the Materials Project in space group Pnma too but with its atoms arranged differently, lies 25 meV per atom below the crystal. That structure has a formation energy of −1.801 eV per atom and 19.9 Å³ per atom, and is listed with 28 atoms in its primitive cell. On its own mesh of k-points, that structure's gap is 2.6 eV in r²SCAN+rVV10.", "The SnF₂ in the mixture lies 5 meV per atom below a measured form, which is in space group C2/c (COD 1523455).", "No moments survive from a start with parallel spins.", "The band gap is indirect, from a point near k = (0, 0.33, 0) to the zone-boundary point k = (0, 0.5, 0.5). The least direct gap lies at Γ. Here k is in the reciprocal axes of the conventional cell."]}, "run_times": {"relaxation_and_ground_state": ["The learned potential PET-MAD, first guess at the structure, which DFT may not use (28 atoms): 22 s on 4 vCPUs (AMD EPYC).", "Our DFT code, r²SCAN+rVV10 single point, 2 runs (28 atoms, 18 k-points, spin-polarised): 8 s each on 16 vCPUs (AMD EPYC).", "Our DFT code, r²SCAN+rVV10 single point (28 atoms, 12 k-points): 33 s on 4 vCPUs (Intel Xeon).", "Our DFT code, r²SCAN+rVV10 relaxation, 4 runs (28 atoms): from 9 s (12 k-points, 3 steps) to 41 s (72 k-points, 2 steps) on 16 vCPUs, summing to 75 s.", "Our DFT code, r²SCAN+rVV10 single point with band energies, 2 runs (28 atoms, 18 k-points): 9 s (bands at 25 k-points) and 12 s (bands at 49 k-points) on 16 vCPUs (AMD EPYC).", "Our DFT code, r²SCAN+rVV10+SOC single point with band energies (28 atoms, 12 k-points, bands at 14 k-points): 16 s on 16 vCPUs (AMD EPYC).", "Together these used 38 vCPU-minutes."]}}